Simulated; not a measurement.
{"formula": "Rh", "space_group": "Fm-3m", "property": "the thermal expansion, the Grüneisen parameter, and the volume and bulk modulus when warm", "method": {"name": "quasi-harmonic phonons, starting from the crystal as relaxed in r²SCAN", "program": "The DFT code; the learned potential PET-OMAD; the learned potential PET-MAD; the learned potential PET-OMat", "settings": {"functional": "r2SCAN", "axes": false}, "run_in": "r²SCAN", "by_quantity": ["bulk modulus: r²SCAN, Reuss's bound at 300 K", "Grüneisen parameter, linear thermal expansion: r²SCAN, quasi-harmonic to first order, at 300 K", "heat capacity: r²SCAN, quasi-harmonic to first order, at constant pressure, with the electrons' part, if any, at 300 K", "mean linear thermal expansion: r²SCAN, quasi-harmonic to first order"], "in_general": "Phonons at a few wavevectors are calculated with the crystal pulled and pushed, after relaxing it in the chosen functional. Grüneisen's relation gives the expansion, at the volume of 0 K. Further anharmonicity and magnetic disorder are left out. For 50 simple crystals at 300 K, PBEsol and r²SCAN were typically 5–10% off measurement, and one time in ten a quarter off (Adachi, 2009; Corruccini and Gniewek, 1961; others). The DFT code gives the forces and stresses. Our own scripts take the compliance and the phonons by finite differences, and sum over the modes. Learned potentials, on structures that they relaxed, usually guide the choice of wavevectors and swelling.", "caveats": ["Learned potentials only chose its wavevectors and screened its stability.", "Here the full approximation takes each frequency as a straight line in the strain. In our test on seven cubic crystals, a fifth to a third of its rise over the first-order value came from that simplification.", "This first-order formula was chosen here over the full quasi-harmonic one because it matched measured expansions better, and this crystal may have been among those compared."]}, "values": {"mean_linear_thermal_expansion_at_300_K_by_r²SCAN_in_10⁻⁶/K": 8.5, "mean_linear_thermal_expansion_from_300_to_1000_K_by_r²SCAN_in_10⁻⁶/K": 9.1, "mean_Grüneisen_parameter_at_300_K_by_r²SCAN": 2.39, "thermal_pressure_coefficient_at_300_K_by_r²SCAN_in_MPa/K": 7.02, "Reuss_bulk_modulus_at_300_K_by_r²SCAN_in_GPa": "269.8 (and 280.3 at 0 K without vibrations)", "heat_capacity_at_constant_pressure_at_300_K_by_r²SCAN_in_J/(K·mol_of_atoms)": 24.9, "volume_at_300_K_with_vibrations_by_r²SCAN_in_Å³_per_atom": "13.83 (and 13.72 without them)", "mean_linear_thermal_expansion_at_300_K_in_the_full_quasi-harmonic_approximation_by_r²SCAN_in_10⁻⁶/K": 8.9, "share_of_the_positive_part_of_the_expansion_at_300_K_that_modes_with_a_negative_Grüneisen_parameter_cancel_by_r²SCAN_in_%": 0}, "structure": {"cell": {"a": 3.8}, "sites": [["Rh", "4a", 0, 0, 0]], "relaxed_in": "r²SCAN", "starting_structure": "a measured one from the Crystallography Open Database"}, "notes_on_the_results": {"notes": ["Thermal expansion, quasi-harmonic to first order, in the DFT code with r²SCAN. The phonons are frozen waves at 6 special wavevectors, in supercells of up to 6 atoms, with the crystal pulled and pushed by up to 0.8%. The wavevectors were chosen by the learned potentials PET-OMAD and PET-MAD, which give 8.2 and 11.2 × 10⁻⁶/K for the mean coefficient, on structures that the potentials relaxed and DFT didn't. In our tests such a set typically missed a denser one's mean coefficient by 1%, and one time in ten by 4%.", "At 300 K the mean linear coefficient is 8.5 × 10⁻⁶/K. The mean coefficient is 5.3 at 100 K, 7.8 at 200 K, 8.8 at 400 K, 9.0 at 500 K, 9.2 at 700 K, 9.5 at 1000 K and 9.7 at 1300 K, and averages 9.1 from 300 to 1000 K. The modes and the stiffness are kept as at 0 K, so a real crystal's coefficient usually rises further when hot.", "At 300 K the coefficient is the mean Grüneisen parameter, 2.39, times the heat capacity, 2.94 J/(K cm³), over three times the bulk modulus, 276.2 GPa by Reuss's bound, all at the volume that zero-point motion gives at 0 K. The first two multiply to the thermal pressure coefficient, by which the pressure rises at fixed volume: 7.02 MPa/K. The full quasi-harmonic approximation, which lets the crystal soften as it swells, gives 8.9 × 10⁻⁶/K, which is no surer. Here the full approximation takes each frequency as a straight line in the strain. In our test on seven cubic crystals, a fifth to a third of its rise over the first-order value came from that simplification.", "The lowest third of the modes, at 132 cm⁻¹ on average, have a Grüneisen parameter of 2.01, and add 2.4 × 10⁻⁶/K to the mean coefficient. For the middle third (171 cm⁻¹) those are 2.48 and 2.8, and for the highest (214 cm⁻¹) 2.75 and 3.0. In our test, a finer set of wavevectors typically moved such a parameter by under 0.1, but by up to 0.4, and a frequency by up to 6%. The electrons add 0.2 × 10⁻⁶/K to the mean coefficient. No mode at these wavevectors has a negative Grüneisen parameter.", "Zero-point motion changes the static crystal's volume by +0.33%, and warming to 300 K by a further +0.51%, which makes 13.83 Å³ per atom. That takes the bulk modulus from the static crystal's 280.3 GPa to 269.8. The heat capacity at 300 K is 24.4 J/(K·mol of atoms) at constant volume, and 24.9 at constant pressure. Of each, 0.9 is the electrons'.", "The calculated modes' frequencies follow, in cm⁻¹ at the volume of 0 K, with each one's Grüneisen parameter under an even pressure in brackets. At q = (1/6, 1/6, 1/6), which stands for 7.4% of the zone: 2 × 76 (1.72), 149 (2.32). At L, which stands for 3.7% of the zone: 2 × 138 (1.97), 240 (2.88). At q = (1/2, 1/6, 1/6), which stands for 22.2% of the zone: 135 (2.17), 153 (1.95), 209 (2.54). At q = (1/2, 1/2, 1/6), which stands for 22.2% of the zone: 134 (1.96), 160 (2.47), 223 (2.75). At q = (5/6, 1/6, 1/6), which stands for 22.2% of the zone: 166 (2.34), 184 (2.54), 222 (2.83). At q = (5/6, 1/2, 1/6), which stands for 22.2% of the zone: 172 (2.17), 174 (2.92), 206 (2.93). Here q is in the reciprocal axes of the conventional cell.", "In DFT the crystal is stable at the wavevectors that were calculated, near the volume that zero-point motion gives it, and hasn't been tested elsewhere. The electrons are smeared by 0.25 eV, which can hide an instability that comes from states near the Fermi level. The crystal is stable throughout the zone in the learned potentials PET-OMAD, PET-MAD and PET-OMat, on structures that the potentials relaxed and DFT didn't. Left out are defects, melting and other changes of phase, and any anharmonicity beyond the modes' shift with strain."], "on_the_method": {"caveats": ["The wavevectors were chosen by the learned potentials PET-OMAD and PET-MAD, which give 8.2 and 11.2 × 10⁻⁶/K for the mean coefficient, on structures that the potentials relaxed and DFT didn't. In our tests such a set typically missed a denser one's mean coefficient by 1%, and one time in ten by 4%.", "For the middle third (171 cm⁻¹) those are 2.48 and 2.8, and for the highest (214 cm⁻¹) 2.75 and 3.0. In our test, a finer set of wavevectors typically moved such a parameter by under 0.1, but by up to 0.4, and a frequency by up to 6%."]}}, "run_times": {"this_calculation": ["The learned potential PET-OMAD, relaxation, and quasi-harmonic phonons in supercells (1-atom unit cell): 21 s on 4 vCPUs (AMD EPYC).", "The learned potential PET-MAD, relaxation, and quasi-harmonic phonons in supercells (1-atom unit cell): 32 s on 4 vCPUs (AMD EPYC).", "The learned potential PET-OMat, relaxation, and quasi-harmonic phonons in supercells (1-atom unit cell): 23 s on 4 vCPUs (AMD EPYC).", "r²SCAN single point, 18 runs: from 2 s (1 atom, 25×25×25 k-mesh) to 58 s (6 atoms, 7×7×7 k-mesh) on 4 vCPUs, summing to 6.6 min.", "Together these used 32 vCPU-minutes."]}}